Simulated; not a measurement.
{"formula": "Zr2ON2", "space_group": "P1", "property": "effective masses", "method": {"name": "r²SCAN without spin–orbit coupling or phonons, as the bare bands' conductivity masses, averaged over each edge's carriers at 300 K", "program": "The DFT code and BoltzTraP2 26.3.1", "known_error": "In our tests against HSE06 with spin–orbit coupling, r²SCAN's mean masses were 8% off for the electrons of 12 semiconductors and 13% off for the holes of nine, which were mostly too light."}, "notes": ["A carrier's mass is the harmonic mean over directions.", "The distance to the next band is the least at one k-point, among the states within 0.1 eV of the edge.", "Coordinates of k are in the reciprocal axes of the conventional cell.", "The remaining notes are on the crystal's structure and ground state.", "The gap in r²SCAN is typically 20 to 30% too narrow, by our tests."], "caution": "The crystal's structure or ground state is in some doubt; see the notes after the results.", "structure": {"cell": {"a": 8.763, "b": 8.788, "c": 8.795, "alpha": 109.5, "beta": 109.29, "gamma": 109.51}, "sites": [["Zr", "1a", 0, 0, 0], ["Zr", "1a", 0.002, 0.4952, 0.5029], ["Zr", "1a", 0.0399, 0.7778, 0.3291], ["Zr", "1a", 0.2203, 0.7395, 0.0376], ["Zr", "1a", 0.2459, 0.0341, 0.7829], ["Zr", "1a", 0.2531, 0.5277, 0.2779], ["Zr", "1a", 0.2827, 0.3107, 0.5378], ["Zr", "1a", 0.4676, 0.288, 0.2529], ["Zr", "1a", 0.4974, 0.0606, 0.5712], ["Zr", "1a", 0.5077, 0.5575, 0.0726], ["Zr", "1a", 0.5465, 0.7755, 0.821], ["Zr", "1a", 0.7257, 0.2509, 0.0369], ["Zr", "1a", 0.7554, 0.5294, 0.7891], ["Zr", "1a", 0.7674, 0.029, 0.2883], ["Zr", "1a", 0.7925, 0.8126, 0.5381], ["Zr", "1a", 0.9731, 0.2874, 0.7567], ["O", "1a", 0.2639, 0.9915, 0.024], ["O", "1a", 0.2871, 0.581, 0.5633], ["O", "1a", 0.4755, 0.9743, 0.7674], ["O", "1a", 0.4808, 0.8088, 0.0516], ["O", "1a", 0.5341, 0.2907, 0.5153], ["O", "1a", 0.7087, 0.0187, 0.5115], ["O", "1a", 0.7177, 0.2673, 0.3068], ["O", "1a", 0.9828, 0.7674, 0.058], ["N", "1a", 0.0173, 0.7601, 0.562], ["N", "1a", 0.0239, 0.2574, 0.5221], ["N", "1a", 0.0281, 0.0765, 0.8017], ["N", "1a", 0.2131, 0.2559, 0.258], ["N", "1a", 0.2237, 0.4871, 0.0161], ["N", "1a", 0.2514, 0.0681, 0.5553], ["N", "1a", 0.3017, 0.8035, 0.3201], ["N", "1a", 0.4954, 0.2976, 0.0183], ["N", "1a", 0.5122, 0.5191, 0.8178], ["N", "1a", 0.5281, 0.5617, 0.3354], ["N", "1a", 0.742, 0.7558, 0.7438], ["N", "1a", 0.7595, 0.2963, 0.8268], ["N", "1a", 0.7892, 0.7943, 0.2727], ["N", "1a", 0.7936, 0.0396, 0.0587], ["N", "1a", 0.9803, 0.494, 0.2456], ["N", "1a", 0.9938, 0.5454, 0.757]], "relaxed_in": "r²SCAN", "starting_structure": "a calculated one from the Materials Project"}, "values": {"electron_mass_mₑ": 0.73, "electron_masses_by_direction_mₑ": {"at 7° from [110]": 0.64, "at 13° from [011]": 0.73, "at 13° from [101]": 0.86}, "electron_density_of_states_mass_mₑ": 0.73, "effective_density_of_conduction_states_at_300_K_per_cm3": 1.6e+19, "conduction_bottom_at": "Γ", "distance_to_the_next_conduction_band_eV": 0.56, "hole_mass_mₑ": 1.7, "hole_masses_by_direction_mₑ": {"at 8° from [110]": 0.9, "at 11° from [011]": 1.8, "at 8° from [101]": 7.7}, "hole_density_of_states_mass_mₑ": 2.9, "effective_density_of_valence_states_at_300_K_per_cm3": 1.2e+20, "valence_top_at": "zone-boundary point k = (0.5, −0.5, 0.5)", "distance_to_the_next_valence_band_eV": 0.06}, "ground_state": {"method": "r²SCAN", "program": "dft", "energy_above_hull_meV_per_atom": 6, "magnetic_order": "none"}, "notes_on_the_results": {"notes": ["The remaining notes are on the crystal's structure and ground state.", "The crystal lies 6 meV per atom above another structure of this formula, one from the Materials Project in space group P1 too but with its atoms arranged differently."]}, "run_times": {"this_property": ["r²SCAN single point with band energies, 6 runs (40 atoms, 3×3×3 k-mesh): from 30 s (bands at 1 k-point) to 7.0 min (bands at 320 k-points) on 16 vCPUs (Intel Xeon), summing to 20 min.", "BoltzTraP2, band interpolation and Boltzmann transport (40 atoms, 6 bands, 591 irreducible k-points): 5 s on 4 vCPUs (AMD EPYC).", "Together these used 5.2 vCPU-hours."]}}